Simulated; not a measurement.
{"fragment": "COOH", "formula": "CHO2", "covered_by": "CO*, 12 in the cell, or 8.9 a nm²", "face": "Ru(10-15)", "about": "Part of a network of reactions for the thermal atomic layer deposition of Ru on itself. The slab was cut from the crystal at rev-vdW-DF2's lattice (a = 2.711, c = 4.276 Å), and is 7.2 Å thick, with its lowest 50% of atoms held. It has narrow (0001) terraces, between steps of both close-packed sorts. In rev-vdW-DF2's tests of this slab with Cl, CO and an adatom, a finer k-mesh than the energies' moved an energy of adsorption by up to 0.01 eV (0.6%), a wider cell (where the site was the same) by 0.01 eV (0.6%), and more held layers by 0.13 eV (7.0%), where the percentages are of those energies' mean size.", "method": "Plane-wave PAW DFT in our DFT code. rev-vdW-DF2 made the structures and vibrations, from starts that learned potentials proposed, and r²SCAN+rVV10, optB88-vdW and RPBE are single points on those structures. optB88-vdW is close kin to rev-vdW-DF2, so their agreement shows little. RPBE has no dispersion, so it binds large fragments too weakly, to the slab and to each other. A star marks what is adsorbed. Energies are electronic, with no zero-point energy unless they say so. PET-MAD ran with D3 dispersion. The slab is Ru80, with its lowest 40 atoms held, in a cell of 1.35 nm² by 25 Å, with a dipole correction. Its k-mesh is 2×2 shifted for structures and 3×3 for energies, which are extrapolated from a Gaussian smearing of 0.2 eV. Each energy had a search for lower electronic states. rev-vdW-DF2's also tested for a magnet, and the other methods have spin only where it found one. In a bond or a structure the slab's atoms are marked (s) and the layer's (l), and z is from the slab's highest atom under the layer alone. Atoms count as bonded within 1.22 times the sum of their covalent radii plus 0.1 Å, and hollows of different stacking aren't told apart. Wavenumbers are with the slab held still, so by the reduced mass the stretch of a bond to one of its atoms is too low, by up to about half where that atom is much the lighter. The layer is held still too, so the stretch of a heavy atom's bond to one of its light atoms can be several times too low. The layer's copies are spectators, and whatever the equation names is added to them. Every structure has that same count, which stay whole on the slab but are arranged anew, and its energy is taken against the layer alone, as its own search arranged it, which needn't be the lowest way. What is added can squeeze the spectators into the rest of a small cell, which can cost more than on a wide face at this coverage. Only a metal atom that is added, bare or in a complex, may bond to spectators, and not if one of its ligands is their like. Any other bond to one counts as another species, and so as another step. Whether such a layer would form, or last at a process's temperature, isn't tested here.", "the_layer_alone_in_rev-vdW-DF2": {"copies_by_their_bonds": {"C to 2 Ru": 8, "C to 1 Ru": 4}}, "known_errors": ["Against 9 binding energies of H, O and small molecules on Ru, Rh and Ir, derived from measurements, the mean absolute error was 0.33 eV (29% of the mean size) in rev-vdW-DF2, 0.49 (43%) in r²SCAN+rVV10, 0.33 (29%) in optB88-vdW and 0.29 (25%) in RPBE. In rev-vdW-DF2, all of them were too strong. RPBE's error is mostly that of NH₃ and two alkanes, which it binds too weakly or not at all. In rev-vdW-DF2, 7 differences between them of over 0.2 eV (0.61 on average) were 25% off, and 100% had the right sign. So rev-vdW-DF2 missed our pass mark (0.2 eV and 25%, with differences under 50% off and 85% right in sign). Trends between faces are barely tested. No measured case had a halogen, a precursor or a large ligand, or was on Mo or a compound.", "That check is of clean faces. Among spectators only two values were checked, water's binding among O on Ru and CO's barrier to burning among O on Rh (with 0.44 of a layer, against the measured 0.5), and the mean absolute error was 0.18 eV (20% of the mean size) in rev-vdW-DF2, 0.33 (37%) in r²SCAN+rVV10, 0.18 (21%) in optB88-vdW and 0.27 (30%) in RPBE. These are too few for a pass.", "A lower arrangement may exist. A fragment that is no step's reactant has seldom had such a start.", "Of 161 random states and tops on covered faces, a search twice as long from another seed found one lower by over 0.1 eV for 29 (18%), by 1.12 eV at most, and only a higher one for 25. It found one for 1 of the 2 that had none.", "In 14 random cases with no spin in the narrower cells, VASP's r²SCAN+rVV10 gave the saddles' heights over their two ends within 0.008 eV of this program's on average (1.0% of their mean size), and 0.04 eV at worst."], "search": "The learned potential PET-MAD relaxed 64 starts, and then 64 changes to the lowest. Some were set aside, as it bonded to a spectator (14 starts). Another learned potential relaxed the lowest again. DFT relaxed 5 of the proposed structures.", "reaction": "2 H2O(g) + CH4(g) → COOH* + 3.5 H2(g)", "its_energy_eV": {"covered": {"rev-vdW-DF2": 1.35, "r²SCAN+rVV10": 1.36, "optB88-vdW": 1.27, "RPBE": 2.63, "range": "1.36 eV, 82% of their mean size (0.09 eV without RPBE)", "signs": "agree"}, "clean": {"rev-vdW-DF2": 0.77, "r²SCAN+rVV10": 0.87, "optB88-vdW": 0.69, "RPBE": 1.49}}, "rise_from_the_clean_face_eV": {"rev-vdW-DF2": 0.59, "r²SCAN+rVV10": 0.49, "optB88-vdW": 0.57, "RPBE": 1.15, "range": "0.66 eV, 94% of their mean size (0.10 eV without RPBE)", "signs": "agree"}, "in_rev-vdW-DF2": {"bonded": "O to 1 Ru; C to 1 Ru", "bonded_on_the_clean_face": "O to 1 Ru; C to 1 Ru", "bonds_to_the_slab_Å": {"O1–Ru(s)": [2.1], "C2–Ru(s)": [2.03]}, "own_bonds_Å": {"O1–C2": 1.27, "C2–O3": 1.32, "O3–H4": 0.99}, "bader_charge_e": -0.3, "bader_charges_e": {"O1": -1.08, "C2": 1.25, "O3": -1.06, "H4": 0.58}, "work_function_eV": {"the_layer_alone": 6.73, "with_it": 6.25}, "wavenumbers_cm-1": "85 143 182 268 361 464 654 691 1113 1299 1409 3495", "to_the_nearest_spectators_Å": ["C2–C(l) 2.75", "O1–C(l) 2.80", "C2–C(l) 2.96"], "structure_Å": "O1 0.00 0.00 1.84; C2 0.16 -1.26 1.74; O3 0.37 -1.94 2.85; H4 0.36 -1.33 3.62; Ru(s) -0.21 0.54 -0.18; Ru(s) 0.11 -2.11 -0.10; C(l) -0.91 -3.65 0.90; C(l) -1.56 2.17 1.02; C(l) 2.83 -0.32 0.89"}, "run_times": ["a search for a fragment's layers with the learned potential PET-MAD (136 atoms): 5,752 s on 16 vCPUs (AMD EPYC).", "anneals by molecular dynamics, and relaxations with a learned potential, and not DFT (104 atoms): 30 s on one shared H100.", "relaxations with a learned potential, and not DFT, 2 runs (104 to 108 atoms): 2 to 5 s each on one shared H100.", "rev-vdW-DF2 relaxation of a slab in our DFT code, 10 runs (104 to 108 atoms): 307 to 1,566 s each on 16 vCPUs (AMD EPYC, Intel Xeon).", "rev-vdW-DF2 single point on a slab in our DFT code, with a search for lower electronic states, 3 runs (104 to 108 atoms): 109 to 602 s each on 16 vCPUs (AMD EPYC, Intel Xeon).", "a search for a fragment's poses with the learned potential PET-MAD (84 atoms): 868 s on 16 vCPUs (Intel Xeon).", "a search for a fragment's poses among spectators with the learned potential PET-MAD (108 atoms): 1,029 s on 16 vCPUs (Intel Xeon).", "r²SCAN+rVV10 single point on a slab in our DFT code, with a search for lower electronic states, 2 runs (104 to 108 atoms): 351 to 701 s each on 16 vCPUs (AMD EPYC, Intel Xeon).", "optB88-vdW single point on a slab in our DFT code, with a search for lower electronic states, 2 runs (104 to 108 atoms): 145 to 175 s each on 16 vCPUs (AMD EPYC, Intel Xeon).", "RPBE single point on a slab in our DFT code, with a search for lower electronic states, 2 runs (104 to 108 atoms): 59 to 69 s each on 16 vCPUs (AMD EPYC).", "rev-vdW-DF2 force constants of an adsorbate by finite differences in our DFT code (108 atoms): 704 s on 16 vCPUs (AMD EPYC)."]}